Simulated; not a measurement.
{"formula": "SrCrO(AsO4)", "space_group": "C2/c", "property": "magnetic ordering temperature, exchange couplings and magnons", "method": {"name": "r²SCAN+U (U = 1 eV on Cr) fit to collinear orders' energies, with a classical Monte Carlo", "program": "The DFT code and UppASD 6.0.2", "known_error": "On oxides and fluorides with a U it was mostly too low, and came within a quarter of the measured ordering temperature for 7 of 9 in our first test but only 1 of 11 in a second, where it gave 0.1 to 2 times the measured one, and it was far too high for a ferromagnetic iodide."}, "notes": ["The couplings are from the energies of collinear orders, with the relaxed crystal held. 16 runs were made, in cells of up to 32 atoms. The k-meshes have 24 to 48 points.", "The magnons are from linear spin-wave theory without anisotropy.", "The Curie–Weiss temperature is much rougher than an ordering temperature, and can have the wrong sign where couplings compete.", "A coupling's neighbours are the number of such pairs that an atom of its first site has, on average.", "With the same couplings, quantum spins S would have mean-field and Curie–Weiss temperatures (S + 1)/S times as large as these classical ones.", "With a U the couplings and magnons may still be too strong. Classical spins order too low, which can hide that in the temperature.", "The remaining notes are on the crystal's structure and ground state.", "In our tests on oxides, the gap in r²SCAN with a U missed measured ones by 0.5 eV on average, and was about as often too wide as too narrow.", "r²SCAN+U can choose the wrong magnetic order, or give one to a crystal that really has none."], "caution": "Some of these results are doubtful; see the notes after them.", "structure": {"cell": {"a": 6.819, "b": 9.055, "c": 7.138, "beta": 113.54}, "sites": [["Sr", "4e", 0, 0.3276, 0.25], ["Cr", "4a", 0, 0, 0], ["As", "4e", 0, 0.6875, 0.25], ["O", "4e", 0, 0.0666, 0.25], ["O", "8f", 0.1022, 0.2078, 0.6134], ["O", "8f", 0.1838, 0.425, 0.9219]], "relaxed_in": "r²SCAN+U (U = 1 eV on Cr)", "starting_structure": "a calculated one from the Alexandria database"}, "values": {"neel_temperature_K": 36, "mean_field_temperature_K": 182, "curie_weiss_temperature_K": -168, "model_keeps_the_order": true, "magnon_bandwidth_meV": 33, "fastest_magnon_speed_km_per_s": 17, "slowest_magnon_speed_km_per_s": 1.0, "mean_spins_with_what_they_induce_μB": {"Cr": 3.0}, "chief_couplings": [{"pair": "Cr–Cr", "distance_Å": 3.57, "neighbours": 2, "spins": "opposed", "J_meV": -23.0}, {"pair": "Cr–Cr", "distance_Å": 5.67, "neighbours": 2, "spins": "opposed", "J_meV": 0.18}, {"pair": "Cr–Cr", "distance_Å": 5.93, "neighbours": 4, "spins": "parallel", "J_meV": 0.46}, {"pair": "Cr–Cr", "distance_Å": 6.31, "neighbours": 2, "spins": "opposed", "J_meV": 0.15}]}, "ground_state": {"method": "r²SCAN+U", "program": "dft", "energy_above_hull_meV_per_atom": 63, "magnetic_order": "antiferromagnetic"}, "notes_on_the_results": {"notes": ["They are fitted to E = −Σ J e·e over pairs of unit vectors, so a positive J favours parallel spins. There are 7 couplings, out to 7.1 Å, which take in those of longer bonds. Of the couplings, 3 are too small to tell from none, and taken as none. The fit misses the energies by 0.06 meV per spin, where those energies span 47 meV per spin.", "All of one atom's couplings add up to: Cr +47.1 meV. In such a sum each counts as positive where it favours this order. In the model, parallel spins lie 45 meV per spin above this order, with the structure held.", "In the model this order is stable against every small turn, so no spiral, canting or other order lies lower.", "In one direction its order has next to no stiffness, since its layers or chains are hardly coupled or since couplings cancel, and a lone layer or chain of such spins never quite orders. So the Monte Carlo's figure is only an estimate: the temperature at which the order spreads across the finite sample that was simulated, or across one of its layers. Whether and where the real crystal orders would depend on its anisotropy and on quantum fluctuations, which are left out."]}, "run_times": {"this_property": ["r²SCAN+U single point, 15 runs (spin-polarised): from 9 s (16 atoms, 48 k-points) to 21 s (32 atoms, 24 k-points) on 16 vCPUs (AMD EPYC), summing to 3.3 min.", "r²SCAN+U single point (16 atoms, 48 k-points, spin-polarised): 15 s on 4 vCPUs (AMD EPYC).", "UppASD, classical Heisenberg Monte Carlo temperature scan with the model's ground state and spin waves (4 spins and 20 couplings per cell, supercells of some thousands of spins): 42 s on 16 vCPUs (AMD EPYC).", "Together these used 64 vCPU-minutes."]}}